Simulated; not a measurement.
{"formula": "Mg2Rh3Sb2", "space_group": "R3m", "property": "surface energy and work function", "of": {"face": "(0 1 -1 2)", "terminations": ["Mg, with Mg at 0.09 Å and 2 Rh at 0.95 Å beneath it as cut", "Rh, with 2 Sb at 0.91 Å beneath it as cut"]}, "method": {"name": "r²SCAN on a slab", "program": "dft", "known_error": "In our r²SCAN tests, work functions were 0.2 eV too low on average and up to 0.7 (37 faces of 16 crystals), and five elements' mean surface energies within 21% of measurement; compounds' are untested."}, "notes": ["The surface stress is rough: in our test on one face of a metal, it went from 0.8 to 1.9 N/m with the mesh and the thickness.", "The cut breaks 14.9 Mg–Rh (2.63 to 2.79 Å), 14.9 Mg–Sb (3.02 to 3.14 Å), 8.9 Rh–Rh (3.04 to 3.08 Å) and 8.9 Rh–Sb (2.65 to 2.76 Å) bonds per nm², for the two new faces together.", "The slab's two sides differ, so its energy and stress are their means, and any pair of numbers is in the order of the terminations.", "The slab is bare and stoichiometric. A learned potential (PET-OMat) chose its cut and starting positions, from which r²SCAN relaxed it, with its middle held. A reconstruction may have been missed, and no other thickness was tried.", "The values leave out spin–orbit coupling."], "structure": {"cell": {"a": 4.418, "c": 21.515}, "sites": [["Mg", "3a", 0, 0, 0], ["Mg", "3a", 0, 0, 0.4872], ["Rh", "3a", 0, 0, 0.1246], ["Rh", "3a", 0, 0, 0.6145], ["Rh", "3a", 0, 0, 0.8711], ["Sb", "3a", 0, 0, 0.2481], ["Sb", "3a", 0, 0, 0.7419]], "relaxed_in": "r²SCAN", "starting_structure": "a guess, made by putting other elements into another crystal's structure, and relaxing or resizing it with learned potentials", "slab": {"atoms": 28, "thickness_A": 14.4, "surface_cell": {"a": 4.42, "b": 7.61, "gamma": 90.0}}}, "values": {"mean_surface_energy_J_per_m2": 1.24, "work_function_eV": [3.33, 4.63], "mean_tensile_surface_stress_averaged_over_directions_N_per_m": 0.9, "outer_atoms_move_out_from_slab_middle_A": [{"Mg": -0.03}, {"Rh": -0.33}]}, "ground_state": {"method": "r²SCAN", "program": "dft", "energy_above_hull_meV_per_atom": 0, "magnetic_order": "none"}, "notes_on_the_results": {"notes": ["Another cut of this face gives 1.27 J/m², as the mean of its two sides."]}, "run_times": {"this_property": ["The learned potential PET-OMat, first guess at the structure, which DFT may not use (7 atoms): 9 s on 4 vCPUs (AMD EPYC).", "The learned potential PET-OMat, screening and relaxations of candidate slabs, 3 runs (at most 112 atoms): from 48 s (1 face) to 2.1 min (14 faces) on 16 vCPUs, summing to 3.8 min.", "r²SCAN relaxation in a fixed cell, 5 runs (cell with vacuum): from 17 s (14 atoms, 81 k-points, 5 steps) to 1.9 min (56 atoms, 25 k-points, 5 steps) on 16 vCPUs, summing to 5.4 min.", "r²SCAN single point, 4 runs: from 49 s (14 atoms, 169 k-points, cell with vacuum) to 5.9 min (7 atoms, 1,872 k-points) on 4 vCPUs (Intel Xeon), summing to 13 min.", "r²SCAN single point, 6 runs: from 1.8 min (14 atoms, 1,008 k-points) to 5.7 min (56 atoms, 56 k-points, cell with vacuum) on 16 vCPUs (Intel Xeon), summing to 18 min.", "Together these used 8.0 vCPU-hours.", "These runs were for 5 cuts of its faces together."]}}